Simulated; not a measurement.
{"formula": "RhGe4", "space_group": "P3_121", "property": "relaxed structure and formation energy", "method": {"name": "r²SCAN", "program": "dft", "known_error": "On alloys and other crystals with few anions or none in our tests, it missed measured formation enthalpies by 0.05 eV per atom and volumes by 1.5% on average. Its competing phases and elements may have used one too. Put on one zero, their energies agreed within 0.13 meV per atom in nine of ten, but about one magnetic run in fifty ended in another state."}, "notes": ["A learned potential took the relaxation's first steps, and DFT finished it. No distortion of lower symmetry was looked for, except any that an order of spins or orbitals brings, so the crystal may be unstable against one.", "The hull is built from a list of measured and predicted phases of these elements, in the same method. Most of those were relaxed by a learned potential and then loosely by DFT, which in a few left the potential's cell as it was.", "In our tests the cohesive energies of 22 transition metals missed by 0.4 eV per atom on average, and a compound carries its elements' errors in proportion.", "The states at the Fermi level are averaged over about 0.1 eV.", "A label such as Ge1 counts that element's sites, in the structure's order.", "The formation energy is relative to fcc Rh and diamond Ge."], "values": {"formation_energy_eV_per_atom": -0.128, "energy_above_hull_meV_per_atom": 96, "cohesive_energy_eV_per_atom": 4.32, "band_gap_eV": 0.0, "states_at_fermi_level_per_eV_per_atom": 0.29, "unenhanced_sommerfeld_coefficient_mJ_per_K2_per_mol_of_atoms": 0.68, "density_g_per_cm3": 7.49, "volume_Å3_per_atom": 17.46, "magnetic_order": "none", "dimensions_of_bonding": 3, "is_polar": false, "nearest_neighbours_Å": {"Rh–Ge": 2.52, "Ge–Ge": 2.57}, "neighbours": {"Rh": "8 Ge (2 at 2.52, 2 at 2.53 and 4 at 2.58 Å)", "Ge1": "2 Rh at 2.58 Å and 7 Ge at 2.72 to 2.84 Å", "Ge2": "5 Ge (2 at 2.57, 1 at 2.84 and 2 at 3.04 Å) and 2 Rh at 2.58 Å", "Ge3": "2 Rh at 2.52 and 2.53 Å and 5 Ge at 2.57 to 3.04 Å"}, "lowest_mixture_of_other_formulas": [{"formula": "Ge", "share_of_atoms": 0.6}, {"formula": "RhGe", "space_group": "Pnma", "share_of_atoms": 0.4, "formation_energy_eV_per_atom": -0.558, "structure_is_from": "the Materials Project"}], "energy_above_that_mixture_meV_per_atom": 96}, "measured": ["Measured: band gap 0 eV (hexagonal, a metal, no gap).", "Measured: density 7.56 g/cm³ (calculated from X-ray cell).", "Measured: density 7.5 g/cm³ (experimental, not X-ray)."], "structure": {"cell": {"a": 6.214, "c": 7.831}, "sites": [["Rh", "3a", 0.3176, 0, "1/3"], ["Ge", "3b", 0.0708, 0, "5/6"], ["Ge", "3b", 0.613, 0, "5/6"], ["Ge", "6c", 0.2223, 0.483, 0.9478]], "relaxed_in": "r²SCAN", "before_relaxation": {"source": "a calculated one from the Materials Project", "space_group": "P3_121", "cell": {"a": 6.216, "c": 7.825}, "sites": [["Rh", "3a", 0.3177, 0, "1/3"], ["Ge", "3b", 0.0704, 0, "5/6"], ["Ge", "3b", 0.6132, 0, "5/6"], ["Ge", "6c", 0.2221, 0.4827, 0.9483]]}}, "notes_on_the_results": {"notes": ["Learned potentials relaxed some other structures of this formula and put them higher, and DFT didn't calculate them. The nearest is in space group I4_1/acd, and is estimated to lie about 70 meV per atom higher.", "The relaxed crystal is itself among the listed phases, one from the Materials Project, and the Materials Project or the COD lists a sample in its space group.", "No moments survive from a start with parallel spins."]}, "run_times": {"relaxation_and_ground_state": ["The learned potential PET-MAD, first guess at the structure, which DFT may not use (15 atoms): 15 s on 4 vCPUs (AMD EPYC).", "r²SCAN single point, 3 runs (15 atoms): from 18 s (36 k-points, spin-polarised) to 46 s (144 k-points, spin-polarised, light settings) on 4 vCPUs, summing to 88 s.", "r²SCAN single point (15 atoms, 448 k-points): 18 s on 16 vCPUs (AMD EPYC).", "r²SCAN relaxation (15 atoms, 144 k-points, 5 steps): 15 s on 16 vCPUs (AMD EPYC).", "r²SCAN single point with band energies (15 atoms, 240 k-points, bands at 117 k-points): 23 s on 16 vCPUs (AMD EPYC).", "Together these used 22 vCPU-minutes."]}}